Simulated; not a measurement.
{"formula": "KLaF4", "space_group": "Pnma", "property": "effective masses", "method": {"name": "r²SCAN without spin–orbit coupling or phonons, as the bare bands' conductivity masses, averaged over each edge's carriers at 300 K", "program": "The DFT code and BoltzTraP2 26.3.1"}, "notes": ["A carrier's mass is the harmonic mean over directions.", "The distance to the next band is the least at one k-point, among the states within 0.1 eV of the edge.", "A density-of-states mass gives the effective density of states at 300 K, and can lie under the conductivity mass where a band isn't parabolic.", "Values are capped at 50 mₑ. A heavier mass is only rough, and the interpolation's noise can make it far too light.", "Coordinates of k are in the reciprocal axes of the conventional cell.", "The remaining notes are on the crystal's structure and ground state.", "The gap of a halide in r²SCAN is typically 25 to 35% too narrow, by our tests."], "caution": "Some of these results are doubtful; see the notes after them.", "values": {"electron_mass_mₑ": "over 50", "electron_masses_by_direction_mₑ": {"along b": 20, "along a": "over 50", "along c": "over 50"}, "electron_density_of_states_mass_mₑ": 34, "effective_density_of_conduction_states_at_300_K_per_cm3": 5.1e+21, "conduction_bottom_at": "zone-boundary point k = (0, 0.5, 0)", "distance_to_the_next_conduction_band_eV": 0.0, "hole_mass_mₑ": 18, "hole_masses_by_direction_mₑ": {"along b": 14, "along c": 19, "along a": 23}, "hole_density_of_states_mass_mₑ": 19, "effective_density_of_valence_states_at_300_K_per_cm3": 2.1e+21, "valence_top_at": "near k = (0, 0.24, 0)", "distance_to_the_next_valence_band_eV": 0.0}, "structure": {"cell": {"a": 6.315, "b": 3.841, "c": 15.616}, "sites": [["K", "4c", 0.2223, 0.25, 0.2022], ["La", "4c", 0.2516, 0.25, 0.9373], ["F", "4c", 0.0053, 0.25, 0.06], ["F", "4c", 0.0872, 0.25, 0.8029], ["F", "4c", 0.1021, 0.25, 0.3632], ["F", "4c", 0.1379, 0.25, 0.5372]], "relaxed_in": "r²SCAN", "starting_structure": "a calculated one from the Materials Project"}, "ground_state": {"method": "r²SCAN", "program": "dft", "energy_above_hull_meV_per_atom": 0, "magnetic_order": "none"}, "notes_on_the_results": {"notes": ["Electrons, whose edge lies at the zone-boundary point k = (0, 0.5, 0): 19.6 mₑ along b, 130 along a and 4300 along c, with a harmonic mean of 51. Their density-of-states mass, with all bands and valleys, is 34.4 mₑ. Four bands meet at the edge, to within 5 meV.", "HSE06 puts the conduction bottom at Γ, so the electrons' masses may differ from these."], "on_the_method": {"known_error": "We have no test on bands as narrow as its electrons' and holes', whose masses depend strongly on the functional, and whose real carriers often hop as small polarons."}}, "run_times": {"this_property": ["r²SCAN single point with band energies, 5 runs (24 atoms, 24 k-points): from 10 s (bands at 36 k-points) to 46 s (bands at 320 k-points) on 16 vCPUs, summing to 2.2 min.", "r²SCAN single point with band energies (24 atoms, 24 k-points, bands at 2 k-points): 16 s on 4 vCPUs (Intel Xeon).", "BoltzTraP2, band interpolation and Boltzmann transport (24 atoms, 44 bands, 222 irreducible k-points): 15 s on 4 vCPUs (AMD EPYC).", "Together these used 38 vCPU-minutes."]}}